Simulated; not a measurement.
{"formula": "LuIn(BO3)2", "space_group": "R-3", "property": "refractive index and optical absorption", "method": {"name": "r²SCAN by independent particles, moved to HSE06's gap, without excitons, local fields, phonons or spin–orbit coupling", "program": "dft", "known_error": "In our tests on 54 crystals with direct gaps over 1.2 eV, it missed the refractive index measured below the gap by 3% on average, while Abbe numbers were about a quarter too high, and absorption near the edge was often only half the measured."}, "notes": ["r²SCAN puts lutetium's filled 4f level too high, so it may form the valence top here or mix into it, where a real crystal's doesn't.", "The remaining notes are on the crystal's structure and ground state.", "The gap in r²SCAN is typically 20 to 30% too narrow, by our tests."], "values": {"refractive_index_at_long_wavelengths": 1.79, "electronic_permittivity": 3.19, "refractive_index_at_589_nm": 1.8, "refractive_index_at_589_nm_by_polarisation": {"across c": 1.83, "along c": 1.76}, "birefringence_at_long_wavelengths": 0.065, "birefringence_at_589_nm": 0.068, "abbe_number": 61, "onset_of_direct_absorption_at_1_per_μm_eV": 6.17, "onset_above_band_gap_eV": 0.47, "onset_of_direct_absorption_at_10_per_μm_eV": 7.18, "direct_absorption_at_589_nm_per_μm": 0, "efficiency_of_an_ideal_solar_cell_0.5_μm_thick_by_direct_absorption_percent": 0.0}, "structure": {"cell": {"a": 4.876, "c": 15.858}, "sites": [["Lu", "3a", 0, 0, 0], ["In", "3b", 0, 0, 0.5], ["B", "6c", 0, 0, 0.2466], ["O", "18f", -0.004, 0.2805, 0.7519]], "relaxed_in": "r²SCAN", "starting_structure": "a calculated one, made by putting other elements into a structure from the Materials Project or the Crystallography Open Database and relaxing it with the learned potential PET-OMat"}, "ground_state": {"method": "r²SCAN", "program": "dft", "energy_above_hull_meV_per_atom": 6, "magnetic_order": "none"}, "notes_on_the_results": {"notes": ["Every transition is moved up by 1.19 eV, which makes the least direct gap 6.14 eV, as in HSE06. The band gap in HSE06 is 5.70 eV, and without phonons nothing is absorbed between the two.", "The transition across r²SCAN's least direct gap, at Γ, is allowed: its Kane energy 2|p|²/m is 2.31 eV, as a mean over polarisations (3.5 across c and 0.00 along c). That is summed over the 2 transitions within about 0.03 eV of the lowest.", "Some polarisation reaches 1 per μm at 6.15 eV, and at 6.99 eV all of them do, a spread of 0.84 eV. By axis, it is first reached at 6.15 eV across c and 6.99 eV along c.", "Up to 13 eV, the mean ε₂, smoothed by 0.1 eV, has peaks of 1.7 at 8.1 eV and 4.6 at 9.9 eV.", "The onsets share the error of HSE06's gap. In our tests on crystals other than halides to which it gave 4 to 6 eV, HSE06 missed 14 measured band gaps by 0.4 eV on average, nearly always too narrow, and 28 edges of absorption by as much, either way."]}, "run_times": {"this_property": ["HSE06 single point (10 atoms, 4×4×4 k-mesh): 10 s on 16 vCPUs (AMD EPYC).", "r²SCAN single point with independent-particle optics (10 atoms, 196 k-points, 72 bands, k·p interpolation between the k-points): 36 s on 4 vCPUs (AMD EPYC).", "r²SCAN single point with independent-particle optics (10 atoms, 196 k-points, 1 k-point for the optics, 23 empty bands): 12 s on 4 vCPUs (Intel Xeon).", "Together these used 5.9 vCPU-minutes."]}}